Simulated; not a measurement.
{"formula": "Sc4Hf2C3S3", "space_group": "C2/c", "property": "band gap", "method": {"name": "HSE06, without phonons or spin–orbit coupling", "program": "dft", "known_error": "In our tests HSE06 closed several narrow gaps, of up to 0.3 eV, and an optical one of 0.75 eV. A zero can also be false where the real crystal has a lower symmetry."}, "notes": ["The calculation keeps the crystal's symmetry, so it could miss a gap that needs orbitals or charges to order, or atoms to pair."], "structure": {"cell": {"a": 10.257, "b": 5.927, "c": 12.432, "beta": 106.04}, "sites": [["Sc", "8f", 0.118, 0.0797, 0.1036], ["Sc", "8f", 0.2137, 0.086, 0.3962], ["Hf", "8f", 0.0526, 0.415, 0.9014], ["C", "4c", 0.25, 0.25, 0], ["C", "8f", 0.0799, 0.2602, 0.5], ["S", "4e", 0, 0.9147, 0.25], ["S", "8f", 0.1656, 0.4179, 0.25]], "relaxed_in": "r²SCAN", "starting_structure": "a calculated one from the Open Quantum Materials Database"}, "values": {"band_gap_eV": 0.0}, "ground_state": {"method": "r²SCAN", "program": "dft", "energy_above_hull_meV_per_atom": 54, "band_gap_eV": 0.0, "band_gap_with_spin_orbit_eV": 0.0, "magnetic_order": "none"}, "run_times": {"this_property": ["HSE06 single point with band energies (24 atoms, 50 k-points, bands at 6 k-points): 93 s on 16 vCPUs (Intel Xeon)."]}}